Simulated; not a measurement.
{"formula": "Ta2V0.333Mg0.667O6", "space_group": "P4_2/mnm", "property": "random alloy", "of": {"alloy": "Ta2V1-xMgxO6", "x": 0.667}, "method": {"name": "r²SCAN+U (U = 1 eV on V) on a special quasirandom cell of 108 atoms, at 0 K and without the entropy of mixing; the gap is HSE06's without spin–orbit coupling, from that cell's highest filled level to its lowest empty one", "program": "The DFT code, and icet 4.0 for the arrangement", "known_error": "In our tests on seven magnetic oxides of Ti or V, HSE06's gap was 0.9 to 2.2 eV wider than the measured one."}, "notes": ["The gap is that of one small arrangement, whose outermost levels may lie on a few atoms, so it can differ in a larger cell.", "In our tests two codes' mixing energies differed by up to 1.3 meV per atom, which here would be 0.05 eV in the interaction parameter.", "r²SCAN+U can choose the wrong magnetic order for an end member, or give one to a crystal that really has none.", "The cell holds only 4 V atoms, so it is a rough stand-in for a random alloy.", "The distances are means over each shared site's 6 nearest atoms.", "The formation energy is relative to bcc Ta, hcp Mg, V's fitted energy and O₂'s fitted energy.", "Our list of phases has no other structure of this formula, so none was compared."], "structure": {"cell": {"a": 4.743, "c": 9.175}, "sites": [["Ta", "4e", 0, 0, 0.3317], [{"V": 0.333, "Mg": 0.667}, "2a", 0, 0, 0], ["O", "4f", 0.3114, 0.3114, 0], ["O", "8j", 0.2969, 0.2969, 0.3241]], "relaxed_in": "r²SCAN+U", "starting_structure": "one between the relaxed Ta2VO6 and MgTa2O6, both begun in the structure of Ta2VO6, which is a measured one from the Crystallography Open Database"}, "values": {"band_gap_eV": 1.63, "mixing_energy_meV_per_atom": 0.1, "interaction_parameter_eV_per_shared_site": 0.005, "formation_energy_eV_per_atom": -3.166, "net_spin_moment_μB_per_atom": 0.0, "mean_sizes_of_spin_moments_in_atomic_spheres_μB": {"V": 2.13}, "density_g_per_cm3": 7.9, "volume_Å3_per_atom": 11.47, "volume_above_vegards_law_percent": 0.0, "mean_nearest_neighbour_distances_Å": {"V–O": 2.12, "Mg–O": 2.1}}, "ground_state": {"method": "r²SCAN+U", "program": "dft", "energy_above_hull_meV_per_atom": 4}, "notes_on_the_results": {"notes": ["Among measured and predicted phases the hull is of MgTa2O6 (Pbcn) and Ta2VO6 (P4_2/mnm), and lies 4 meV per atom below the end members in this structure, from which the mixing energy is taken.", "The cell's spins were started in the antiferromagnetic order that was found for Ta2VO6. No other start was tried, so a lower state may exist, and a real alloy's spins may be disordered. The mixing energy is taken from each end member's own lowest state, which for MgTa2O6 has no moments.", "The structure is the supercell's average, in Ta2VO6's symmetry, and the atoms lie up to 0.06 Å from its sites. A learned potential took the relaxation's first steps, and DFT finished it.", "The MgTa₂O₆ on the hull lies 6 meV per atom below a measured form, which is in space group P4_2/mnm (COD 2002433)."]}, "run_times": {"this_property": ["r²SCAN+U single point, 7 runs (18 atoms): from 8 s (100 k-points, light settings) to 17 s (192 k-points, spin-polarised) on 4 vCPUs (AMD EPYC), summing to 82 s.", "r²SCAN+U single point, 7 runs (spin-polarised): from 8 s (18 atoms, 256 k-points) to 6.9 min (108 atoms, 45 k-points) on 16 vCPUs (AMD EPYC), summing to 8.4 min.", "r²SCAN+U relaxation, 2 runs (spin-polarised): 11 s (18 atoms, 100 k-points, 6 steps) and 6.5 min (108 atoms, 18 k-points, 7 steps) on 16 vCPUs (AMD EPYC).", "r²SCAN+U single point with band energies, 6 runs (spin-polarised): from 20 s (36 atoms, 32 k-points, bands at 14 k-points) to 18 min (108 atoms, 45 k-points, bands at 87 k-points) on 16 vCPUs (AMD EPYC), summing to 44 min.", "r²SCAN+U+SOC single point with band energies (36 atoms, 32 k-points, bands at 14 k-points): 4.9 min on 16 vCPUs (AMD EPYC).", "The learned potential PET-MAD, first guess at the structure, which DFT may not use (18 atoms): 14 s on 4 vCPUs (Intel Xeon).", "r²SCAN single point, 2 runs (18 atoms): 11 s (75 k-points, spin-polarised) and 11 s (192 k-points) on 4 vCPUs (AMD EPYC).", "r²SCAN relaxation (18 atoms, 75 k-points, 6 steps): 9 s on 4 vCPUs (AMD EPYC).", "r²SCAN single point with band energies (18 atoms, 192 k-points, bands at 59 k-points): 8 s on 16 vCPUs (AMD EPYC).", "r²SCAN single point with band energies, 2 runs (18 atoms, 192 k-points): 11 s (bands at 10 k-points) and 12 s (bands at 7 k-points) on 4 vCPUs (AMD EPYC).", "The learned potential PET-OMat, relaxations of the shaken end members, with the choice of their supercell (108 atoms): 38 s on 4 vCPUs (Intel Xeon).", "icet and the learned potential PET-OMat, search for a special quasirandom structure, and its relaxation to start DFT from (108 atoms): 46 s on 4 vCPUs (AMD EPYC).", "HSE06 single point with band energies (108 atoms, 8 k-points, bands at 3 k-points, spin-polarised): 18 min on 32 vCPUs (AMD EPYC).", "Together these used 27 vCPU-hours.", "Of these, the runs added for a random alloy's supercell (methods run: r²SCAN+U, a learned potential, r²SCAN, HSE06) used 25 vCPU-hours.", "A calculation may also rest on runs that weren't added for it.", "Its runs, timed or not, include those on its pure end members."]}}